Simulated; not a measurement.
{"formula": "Y2CoNi", "space_group": "Amm2", "property": "Bader charges", "method": {"name": "r²SCAN, with Bader's analysis of the density", "program": "our DFT code", "known_error": "In our tests on over 100 crystals, our DFT code's and VASP's mean charges of an element differed by 0.01 e in the median, and by about 0.3 e at most, in perchlorates, where our DFT code's match a calculation with all the electrons."}, "notes": ["A Bader charge is not an oxidation state: in a salt it's usually smaller, and in an alloy it also counts how the atoms share the space.", "Our own script averages the atoms' charges, and gives any maximum of the density on a bond between two like atoms of a non-metal or metalloid to those atoms.", "Electrons between the atoms, as in an electride, count as an atom's unless the density has a maximum there.", "The remaining notes are on the crystal's structure and ground state.", "r²SCAN puts the magnetic metals Cr, Fe and Co too low in energy beside many of their compounds, so one that has been made can seem unstable, most of all where that element is among its competing phases.", "r²SCAN can give a metal moments that are too large, or that the real one lacks, and can choose the wrong order."], "values": {"mean_charges_e": {"Y": 1.48, "Co": -1.42, "Ni": -1.53}, "mean_basin_volumes_Å3": {"Y": 17.5, "Co": 24.2, "Ni": 23.7}}, "structure": {"cell": {"a": 3.879, "b": 3.838, "c": 11.124}, "sites": [["Y", "2a", 0, 0, 0], ["Y", "2b", 0.5, 0, 0.2811], ["Co", "2a", 0, 0, 0.6992], ["Ni", "2b", 0.5, 0, 0.573]], "relaxed_in": "r²SCAN", "starting_structure": "a calculated one from the Alexandria database"}, "ground_state": {"method": "r²SCAN", "program": "our DFT code", "energy_above_hull_meV_per_atom": 47, "magnetic_order": "antiferromagnetic"}, "run_times": {"this_property": ["Our DFT code, r²SCAN single point with Bader charges (16 atoms, 720 k-points, spin-polarised): 11 min on 16 vCPUs (Intel Xeon)."]}}